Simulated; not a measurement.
{"formula": "LiBa2IO6", "space_group": "Fm-3m", "property": "relaxed structure and formation energy", "method": {"name": "r²SCAN", "program": "dft", "known_error": "On oxides and halides in our tests, it missed measured formation enthalpies by 0.07 eV per atom and volumes by 1% on average. Its competing phases and elements may have used any of our builds. Put on one zero, their energies agreed within 0.13 meV per atom in nine of ten, but about one magnetic run in fifty ended in another state."}, "notes": ["A learned potential took the relaxation's first steps, and DFT finished it. No distortion of lower symmetry was looked for, except any that an order of spins or orbitals brings, so the crystal may be unstable against one.", "The values with spin–orbit coupling rest on a further run, with no atom moved. All the others leave it out.", "The hull is built from a list of measured and predicted phases of these elements, in the same method. Most of those were relaxed by a learned potential and then loosely by DFT, which in a few left the potential's cell as it was.", "The formation energy is relative to bcc Li, bcc Ba, solid I₂ and O₂ molecules.", "Our list of phases has no other structure of this formula, so none was compared.", "The relaxed crystal is itself among the listed phases, one from the Materials Project.", "The gap in r²SCAN is typically 20 to 30% too narrow, by our tests."], "values": {"formation_energy_eV_per_atom": -2.02, "energy_above_hull_meV_per_atom": 0, "cohesive_energy_eV_per_atom": 4.42, "band_gap_eV": 3.07, "gap_is_direct": true, "least_direct_gap_eV": 3.07, "density_g_per_cm3": 6.08, "volume_Å3_per_atom": 13.78, "magnetic_order": "none", "formation_energy_with_spin_orbit_eV_per_atom": -2.011, "band_gap_with_spin_orbit_eV": 3.07, "least_direct_gap_with_spin_orbit_eV": 3.07, "dimensions_of_bonding": 3, "is_polar": false, "nearest_neighbours_Å": {"I–O": 1.89, "Li–O": 2.21, "Ba–O": 2.9}, "neighbours": {"Li": "6 O at 2.21 Å [LiO₆ octahedron]", "Ba": "12 O at 2.90 Å [BaO₁₂ cuboctahedron]", "I": "6 O at 1.89 Å [IO₆ octahedron]", "O": "1 I at 1.89 Å, 1 Li at 2.21 Å and 4 Ba at 2.90 Å"}, "shortest_distances_of_other_pairs_Å": {"Li–Ba": 3.55}, "lowest_mixture_of_other_formulas": [{"formula": "Ba5I2O12", "space_group": "Pnma", "share_of_atoms": 0.76, "formation_energy_eV_per_atom": -2.07, "structure_is_from": "the Materials Project"}, {"formula": "Li5IO6", "space_group": "P3_112", "share_of_atoms": 0.24, "formation_energy_eV_per_atom": -1.684, "structure_is_from": "the Materials Project"}], "energy_above_that_mixture_meV_per_atom": -43}, "structure": {"cell": {"a": 8.199}, "sites": [["Li", "4a", 0, 0, 0], ["Ba", "8c", 0.25, 0.25, 0.25], ["I", "4b", 0.5, 0.5, 0.5], ["O", "24e", 0.2696, 0, 0]], "relaxed_in": "r²SCAN", "before_relaxation": {"source": "a calculated one from the Materials Project", "space_group": "Fm-3m", "cell": {"a": 8.308}, "sites": [["Li", "4a", 0, 0, 0], ["Ba", "8c", 0.25, 0.25, 0.25], ["I", "4b", 0.5, 0.5, 0.5], ["O", "24e", 0.2698, 0, 0]]}}, "notes_on_the_results": {"notes": ["Through its 6 O, Li shares faces with 8 Ba, and corners with 6 I. Through its 12 O, Ba shares faces with 4 Li, 6 Ba and 4 I, and corners with 12 Ba. Through its 6 O, I shares faces with 8 Ba, and corners with 6 Li.", "No moments survive from a start with parallel spins.", "The band gap is direct, at Γ."]}, "run_times": {"relaxation_and_ground_state": ["The learned potential PET-MAD, first guess at the structure, which DFT may not use (10 atoms): 12 s on 4 vCPUs (Intel Xeon).", "r²SCAN single point, 3 runs (10 atoms): from 3 s (4×4×4 k-mesh) to 7 s (7×7×7 k-mesh) on 4 vCPUs (AMD EPYC), summing to 17 s.", "r²SCAN relaxation (10 atoms, 4×4×4 k-mesh, 5 steps): 10 s on 4 vCPUs (AMD EPYC).", "r²SCAN single point with band energies, 2 runs (10 atoms, 4×4×4 k-mesh): 3 s (bands at 2 k-points) and 7 s (bands at 32 k-points) on 4 vCPUs (AMD EPYC).", "r²SCAN+SOC single point with band energies (10 atoms, 4×4×4 k-mesh, bands at 8 k-points): 6 s on 4 vCPUs (AMD EPYC).", "Together these used 3.7 vCPU-minutes."]}}